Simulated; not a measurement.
{"formula": "LaAg2Zn", "space_group": "Cmcm", "property": "electric field gradients and quadrupole couplings", "method": {"name": "r²SCAN", "program": "dft", "known_error": "In our tests on 74 crystals, 83 quadrupole couplings of various elements lay typically 10% from the measured ones, and within 25% four times in five, though small ones can be far off."}, "notes": ["The gradients are for atoms at rest. Vzz is the tensor's principal value of largest size. A coupling is the size of eQVzz/h, for the isotope's tabulated quadrupole moment Q (Stone, IAEA, INDC(NDS)-0833, 2021). A site's number counts its element's sites in the structure's order."], "caution": "Some of these results are doubtful; see the notes after them.", "values": {"sites": {"La": {"Vzz_1e21_V_per_m2": -0.28, "asymmetry": 0.92, "Vzz_axis": "along b", "isotope": "139La", "quadrupole_coupling_size_MHz": 1.42, "highest_NQR_line_MHz": 0.276}, "Ag1": {"Vzz_1e21_V_per_m2": 11.6, "asymmetry": 0.58}, "Ag2": {"Vzz_1e21_V_per_m2": 4.66, "asymmetry": 0.14}, "Zn": {"Vzz_1e21_V_per_m2": 2.2, "asymmetry": 0.25, "isotope": "67Zn", "quadrupole_coupling_size_MHz": 6.48, "highest_NQR_line_MHz": 1.92}}}, "structure": {"cell": {"a": 4.008, "b": 19.862, "c": 4.512}, "sites": [["La", "4c", 0, 0.1063, 0.25], ["Ag", "4c", 0, 0.4612, 0.25], ["Ag", "4c", 0, 0.7443, 0.25], ["Zn", "4c", 0, 0.329, 0.25]], "relaxed_in": "r²SCAN", "starting_structure": "a calculated one from the Alexandria database"}, "ground_state": {"method": "r²SCAN", "program": "dft", "energy_above_hull_meV_per_atom": 40, "magnetic_order": "none"}, "notes_on_the_results": {"notes": ["At La, a coarser mesh of k-points changes the gradient by 9%.", "At Ag1, Ag2 and Zn, a coarser mesh of k-points may change the gradient by up to a quarter, or by 0.04 × 10²¹ V/m² where it is small.", "Where the asymmetry is near 1, Vzz's sign and axis say little."]}, "run_times": {"this_property": ["r²SCAN single point with electric field gradients, 2 runs (8 atoms): 16 s (1,120 k-points) and 26 s (2,160 k-points) on 16 vCPUs (AMD EPYC)."]}}